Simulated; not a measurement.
{"formula": "Y3MgN", "space_group": "Pm-3m", "property": "orbital make-up of the electronic states", "method": {"name": "r²SCAN, with Löwdin's projections of the states", "program": "our DFT code", "known_error": "In our tests on 61 crystals, our DFT code and VASP agreed within 0.05 eV on a centre and 1 point on a share nine times in ten, but another choice of orbitals often changes a share by 10 to 60% of itself, and typically moves a centre by 0.1 eV, or by 0.3 for an early metal's d and 0.7 for a metal's p."}, "notes": ["Our DFT code projects the states on free atoms' orbitals, made orthogonal by Löwdin's method, and our own script averages over energy, so counts and shares are approximate.", "A shell's centre is the mean energy of the middle 80% of its filled states, over all its element's atoms, and its marks are the means around their 10% and 90% points. Its count includes its share of the bonds, so a formally empty shell has one too.", "What a shell has below the lowest energy that is counted, as in the 2s bands of N, O and F, is left out, so its count can be short.", "Energies are from the Fermi level, and states are counted down to −12 eV. A shell may have gaps between its marks, so its centre is a mean and needn't be a level. Weight in a distant band can pull a mark far out, and the centre too.", "Densities of states are of both spins, and are converged to about 5%, except beside narrow peaks and in dips. Those at the Fermi level are averaged over about 0.1 eV, so beside a steep edge they take in its tail.", "The rest of the states lies in shells that aren't named, such as most elements' outer s, or in no orbital, as between the atoms. Most metals' empty p shells aren't projected on, so their neighbours' counts and shares take in part of that weight.", "The d shell of Y is wide enough to take in part of the neighbours' states, so its weight in the filled states and at the Fermi level can be too high."], "structure": {"cell": {"a": 4.88}, "sites": [["Y", "3c", 0, 0.5, 0.5], ["Mg", "1a", 0, 0, 0], ["N", "1b", 0.5, 0.5, 0.5]], "relaxed_in": "r²SCAN", "starting_structure": "a calculated one, made by putting other elements into a structure from the Materials Project or the Crystallography Open Database and relaxing it with the learned potential PET-OMat"}, "values": {"filled_shells": {"Y 4d": {"electrons_per_atom": 2.0, "centre_eV": -1.33, "lower_mark_eV": -3.9, "upper_mark_eV": -0.1}, "N 2p": {"electrons_per_atom": 4.2, "centre_eV": -3.49, "lower_mark_eV": -4.4, "upper_mark_eV": -2.6}}, "states_at_the_fermi_level_per_eV_per_atom": 0.78, "mean_states_per_eV_per_atom_in_ranges_from_the_fermi_level": {"−1.5 to 0 eV": 0.73, "−0.3 to 0 eV": 1.44, "0 to 0.3 eV": 0.37, "0 to 1.5 eV": 0.51}, "shares_at_the_fermi_level_percent": {"Y 4d": 78, "N 2p": 1, "the rest": 21}, "states_at_the_fermi_level_per_eV_per_atom_of_its_element": {"Y 4d": 1.02, "N 2p": 0.021}}, "ground_state": {"method": "r²SCAN", "program": "our DFT code", "energy_above_hull_meV_per_atom": 2, "magnetic_order": "none"}, "notes_on_the_results": {"notes": ["Within 1.5 eV of the Fermi level the density of states, per eV and atom and averaged over about 0.1 eV, is highest (1.80) at −0.10 eV. It stays above half of that from −0.23 to −0.03 eV. Within 1.5 eV of the Fermi level it is lowest (0.26) at the lower end of that range."]}, "run_times": {"this_property": ["Our DFT code, r²SCAN single point with density of states (5 atoms, 7×7×7 k-mesh, 14×14×14 k-mesh for the density of states): 10 s on 4 vCPUs (AMD EPYC)."]}}